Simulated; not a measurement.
{"formula": "Cu3FeCmTi3O12", "space_group": "R-3", "property": "magnetic ground state among collinear orders", "method": {"name": "r²SCAN+U (U = 3 eV on Cu, 2.5 eV on Fe and 1.4 eV on Ti)", "program": "dft", "known_error": "On oxides and halides with a U in our tests, it told rightly whether a magnet has a net moment or is an antiferromagnet in 158 of 184, missed measured ordered moments by 0.3 μB on average, and gave an order to 10 of 11 that really have none."}, "notes": ["The moments are spins alone, and a site's is that within a sphere whose radius is about 0.4 of its atom's shortest bond.", "A label such as O2 counts that element's sites, in the structure's order.", "The values with spin–orbit coupling rest on a further run, with no atom moved and the spins started along c. All the others leave it out.", "Nearly all the compounds of Cm from which the hull is built are copies of like elements' compounds, so a missing competing phase is likelier than usual.", "In our tests on ten oxides and oxychlorides of divalent Cu, the gap in r²SCAN with a U missed measured ones by 0.4 eV on average, and was from 1.0 too narrow to 0.4 too wide.", "With spin–orbit coupling a gap in r²SCAN+U is usually too narrow, so it needn't be nearer the real one than the gap without.", "Where Cu is beyond divalent, the gap and the moments can be false: r²SCAN with a U gave both to LaCuO₃, whose films are paramagnetic metals (Wang et al., arXiv:2504.07369, 2025)."], "caution": "Some of these results are doubtful; see the notes after them.", "values": {"magnetic_order": "ferrimagnetic", "kind_of_order_is_decided_in_this_method": true, "net_moment_μB_per_formula_unit": 9.0, "magnetisation_T": 0.51, "site_moments_μB": {"Cu": -0.68, "Fe": 4.0, "Cm": 6.61, "O2": -0.06}, "with_spin_orbit": {"sizes_of_spin_moments_μB": {"Cu": 0.68, "Fe": 4.0, "Cm": 6.43}, "net_spin_moment_μB_per_formula_unit": 8.83}, "without_it_on_the_same_k_points": {"sizes_of_spin_moments_μB": {"Cu": 0.68, "Fe": 4.0, "Cm": 6.61}, "net_spin_moment_μB_per_formula_unit": 9.0}, "list_of_orders": [{"order": "the ground state's order (spins opposed in none of the Cm–Fe pairs at 3.22 Å, all of the Cu–Fe pairs at 3.22 Å and none of the Cu–Cu pairs at 5.26 Å)", "energy_meV_per_magnetic_atom": -21}, {"order": "spins opposed in all of the Cm–Fe pairs at 3.22 Å, 2/3 of the Cu–Fe pairs at 3.22 Å and half of the Cu–Cu pairs at 5.26 Å", "energy_meV_per_magnetic_atom": -19.2}, {"order": "spins opposed in half of the Cm–Fe pairs at 3.22 Å, 5/6 of the Cu–Fe pairs at 3.22 Å and half of the Cu–Cu pairs at 5.26 Å", "energy_meV_per_magnetic_atom": -19.1}, {"order": "parallel spins", "energy_meV_per_magnetic_atom": 0}]}, "structure": {"cell": {"a": 10.531, "c": 6.433}, "sites": [["Cu", "9d", 0.5, 0, 0.5], ["Fe", "3a", 0, 0, 0], ["Cm", "3b", 0, 0, 0.5], ["Ti", "9e", 0.5, 0, 0], ["O", "18f", 0.0179, 0.1626, 0.1856], ["O", "18f", 0.0413, 0.2592, 0.5832]], "relaxed_in": "r²SCAN+U (U = 3 eV on Cu, 2.5 eV on Fe and 1.4 eV on Ti)", "starting_structure": "a guess, made by putting other elements into another crystal's structure, with its cell estimated from like compounds, by learned potentials and a fit to DFT's volumes"}, "ground_state": {"method": "r²SCAN+U", "program": "dft", "energy_above_hull_meV_per_atom": 9}, "notes_on_the_results": {"notes": ["By their coarse meshes of k-points, the list's energies can be several meV off.", "One compound that might be among its lowest competing phases, FeCm₅Ti₄O₁₇ (structure by analogy, space group P2_1/c, with 108 atoms in its primitive cell), went uncalculated, so the energy above the hull may be too low.", "Spins are opposed in all of the Cu–Fe pairs at 3.22 Å and in all of the Cm–Cu pairs at 3.72 Å.", "This is the lowest state found from 12 collinear starts. The list's distances and energies, per Cu or Fe or Cm atom, are from rougher runs with fewer k-points, on the structure relaxed from parallel spins. With the two compared states relaxed and with the full k-points, this state lies 21 meV per Cu or Fe or Cm atom below parallel spins. The list leaves out further states, from −16.2 up.", "The electrons with a U may settle in several states, and this is the lowest that a search found in this cell."]}}